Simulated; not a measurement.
{"reaction": "BiCl2(NEt2) → BiCl2 + NEt2", "what": "Loss of NEt2 from dichloro(diethylamido)bismuth as a radical, in the gas", "ligands": {"NEt2": "diethylamido"}, "about": "Each species is calculated as one uncharged molecule in vacuum, in its lowest form found, whatever its form in a real solid, liquid or vapour. Molecules are chosen to fill series, and some have never been made.", "series": ["Loss of NEt2 from MCl2(NEt2) as a radical, in the gas", "Loss of X from BiCl2X as a radical, in the gas", "Loss of NEt2 from Bi(NEt2)Z2 as a radical, in the gas"], "method": {"program": "The DFT code, in Gaussian basis sets, with all electrons and scalar relativity (X2C).", "structures": "Shapes, conformers and spins were searched with the learned potential OrbMol-v2. The lowest few of each spin were then relaxed in PBE0-D3(BJ), which also gave the harmonic vibrations. That used x2c-TZVPPall on C and H, and the energies' basis on other atoms.", "energies": "Single points on those structures, each with a search for lower electronic states, in x2c-TZVPPall (quadruple zeta from K on) with added diffuse functions, and with no counterpoise correction. Open shells are unrestricted, and so is a singlet where that lowers it. Each species has the spin that is lowest in ωB97M-V, which is the main method. ωB97M(2) is a double hybrid.", "CCSD(T)": "On restricted Hartree–Fock orbitals, in x2c-TZVPPall, plus MP2's change on going to x2c-QZVPPall with added diffuse functions. Hf to Hg instead have cc-pwCVTZ-PP and cc-pwCVQZ-PP, with core potentials. The valence is correlated, with any shells just under it, and the rest is frozen. It isn't extrapolated to a complete basis.", "thermal_terms": "An ideal gas at 1 bar, of rigid rotors with PBE0-D3(BJ)'s unscaled harmonic vibrations. The entropy of modes under about 100 cm⁻¹ is damped by Grimme's formula. Only one conformer counts, so entropies and free energies of floppy molecules are rough. All the methods share these terms, and the spin–orbit shift.", "charges_and_bond_orders": "Intrinsic charges and spin populations come from the DFT code's own form of intrinsic atomic orbitals, and bond orders are Wiberg–Mayer indices in similar orbitals.", "spin_orbit_coupling": "Its shift is that of self-consistent two-component PBE0, in a triple-zeta basis with spin–orbit core potentials on heavy atoms. A light degenerate radical has its first-order lowering instead, and a free F, Cl or Br atom has its hydride's shift plus that lowering (an atom's from the DFT code's built-in PBE atom)."}, "check_against_measurements": "This reaction counts as unchecked, as the check had too few cases like it. On 36 measured main-group bond enthalpies (nearly all to H, halogens or alkyls, and none of them to Ga or In), ωB97M-V is off by a mean of 10 kJ/mol (3.1%), and passes the marks that were set beforehand.", "check_of_the_search": "Of 139 random reactions that were searched again, with 2.5 times the effort and other random starts, 0 of 263 species and 2 of 32 saddles came out over 4 kJ/mol lower. The largest fall in a barrier was 41 kJ/mol (13%). The reaction enthalpies moved by a mean of 0.1 kJ/mol (0.04%). That leaves out 1 whose repeat hadn't ended.", "products_less_reactants": {"enthalpy_at_298_K_kJ_per_mol": {"ωB97M-V": 180.8, "PBE0-D3(BJ)": 178.0, "r²SCAN-D4": 168.8, "ωB97M(2)": 196.1, "CCSD(T)": 196.1}, "agreement": "The 5 values agree on its sign. They span 27 kJ/mol, or 15% of ωB97M-V's.", "its_parts_kJ_per_mol": {"ωB97M-V electronic energy": 210.4, "spin–orbit shift": -18.4, "PBE0-D3(BJ) zero-point energy": -12.1, "heating to 298 K": 0.8}, "PBE0-D3(BJ)_entropy_at_298_K_J_per_mol_K": 189, "ωB97M-V_Gibbs_energy_at_1_bar_kJ_per_mol": {"298 K": 124, "500 K": 85, "700 K": 46}, "D3(BJ)_dispersion's_part_of_PBE0's_value_kJ_per_mol": 24.5}, "the_broken_bond_in_PBE0-D3(BJ)": {"ligand": "NEt2", "distances_Å": {"Bi–N": 2.107}, "bond_order": 0.91, "relaxed_force_constant_N_per_m": 235, "ligand's_intrinsic_charge_e": -0.26, "ligand's_Bader_charge_e": -0.4, "electronic_energy_to_part_the_unrelaxed_fragments_kJ_per_mol": 220, "their_relaxation_afterwards_kJ_per_mol": {"the rest": -2, "the ligand": -12}}, "ceilings_on_the_rate": {"method": "A rough ceiling, as no path was searched: the equilibrium constant, times the rate at which the two products would rejoin if every collision of hard spheres 5 Å across did so, and at most kT/h. A barrier to rejoining, a change of spin or the need to line up makes the real rate lower, perhaps by powers of ten. It's the forward rate alone, in the high-pressure limit, so a small molecule at a reactor's pressure can be far slower, and a surface far faster. The rates aren't checked against measurements, and an error of 10 kJ/mol changes one 8-fold at 300 °C. The methods share their entropies, whose error can be tenfold too, and isn't in the spread.", "200 °C": {"log10_of_the_rate_per_s": {"ωB97M-V": -0.3, "PBE0-D3(BJ)": 0.0, "r²SCAN-D4": 1.1, "ωB97M(2)": -2.0, "CCSD(T)": -2.0}, "spread_across_methods_in_powers_of_ten": 3.0, "in_ωB97M-V": {"set_by": "the products' parting", "ΔH_kJ_per_mol": 179, "log10_of_the_prefactor_of_exp(−ΔH/RT)_per_s": 19.5}}, "300 °C": {"log10_of_the_rate_per_s": {"ωB97M-V": 3.2, "PBE0-D3(BJ)": 3.5, "r²SCAN-D4": 4.3, "ωB97M(2)": 1.8, "CCSD(T)": 1.8}, "spread_across_methods_in_powers_of_ten": 2.5, "in_ωB97M-V": {"set_by": "the products' parting", "ΔH_kJ_per_mol": 178, "log10_of_the_prefactor_of_exp(−ΔH/RT)_per_s": 19.4}}, "400 °C": {"log10_of_the_rate_per_s": {"ωB97M-V": 5.6, "PBE0-D3(BJ)": 5.9, "r²SCAN-D4": 6.6, "ωB97M(2)": 4.4, "CCSD(T)": 4.4}, "spread_across_methods_in_powers_of_ten": 2.1, "in_ωB97M-V": {"set_by": "the products' parting", "ΔH_kJ_per_mol": 176, "log10_of_the_prefactor_of_exp(−ΔH/RT)_per_s": 19.3}}}, "species": [{"species": "BiCl2(NEt2)", "name": "dichloro(diethylamido)bismuth", "formula": "C4H10BiCl2N", "spin": "singlet", "starts_relaxed": {"by the learned potential": 40, "by DFT, until clearly higher": 3}, "in_PBE0-D3(BJ)": {"bonds_to_the_centre": [{"ligand": "Cl", "count": 1, "distances_Å": {"Bi–Cl": 2.481}, "bond_order": 0.73, "relaxed_force_constant_N_per_m": 157, "ligand's_intrinsic_charge_e": -0.46}, {"ligand": "Cl", "count": 1, "distances_Å": {"Bi–Cl": 2.444}, "bond_order": 0.83, "relaxed_force_constant_N_per_m": 183, "ligand's_intrinsic_charge_e": -0.4}, {"ligand": "NEt2", "count": 1, "distances_Å": {"Bi–N": 2.107}, "bond_order": 0.91, "relaxed_force_constant_N_per_m": 235, "ligand's_intrinsic_charge_e": -0.26}], "angles_degrees": {"Cl–Bi–Cl": [100], "Cl–Bi–N": [97, 99]}, "centre's_charge_e": {"intrinsic": 1.12, "Bader": 1.53}, "dipole_moment_D": 3.88, "highest_filled_level_eV": -6.68, "orbital_gap_eV": 5.01, "zero_point_energy_kJ_per_mol": 369.3, "entropy_at_298_K_J_per_mol_K": 467, "strongest_harmonic_infrared_bands_[cm⁻¹,km/mol]": [[299, 83], [1410, 43], [3008, 66], [3099, 38], [3132, 62]], "atoms_Å": "Bi 0.000 0.000 0.000; Cl 1.722 -1.195 1.327; Cl -1.934 -1.416 0.478; C 2.356 0.733 -2.047; C 1.796 -0.643 -2.348; N 0.423 -0.802 -1.902; C -0.208 -2.030 -2.356; C 0.378 -3.317 -1.797; H 1.705 1.518 -2.437; H 2.504 0.891 -0.972; H 3.340 0.849 -2.502; H 1.805 -0.805 -3.433; H 2.463 -1.400 -1.912; H -1.270 -1.982 -2.112; H -0.142 -2.036 -3.452; H -0.169 -4.177 -2.187; H 1.427 -3.439 -2.068; H 0.304 -3.335 -0.708"}}, {"species": "BiCl2", "name": "bismuth dichloride", "formula": "BiCl2", "spin": "doublet", "⟨S²⟩_in_ωB97M-V": 0.753, "starts_relaxed": {"by the learned potential": 8, "by DFT, until clearly higher": 3}, "in_PBE0-D3(BJ)": {"bonds_to_the_centre": [{"ligand": "Cl", "count": 2, "distances_Å": {"Bi–Cl": 2.427}, "bond_order": 0.91, "relaxed_force_constant_N_per_m": 201, "ligand's_intrinsic_charge_e": -0.38}], "angles_degrees": {"Cl–Bi–Cl": [99]}, "centre's_charge_e": {"intrinsic": 0.76, "Bader": 1.06}, "centre's_intrinsic_spin_population": 0.92, "dipole_moment_D": 3.56, "highest_filled_level_eV": -6.25, "orbital_gap_eV": 2.89, "zero_point_energy_kJ_per_mol": 4.7, "entropy_at_298_K_J_per_mol_K": 319, "strongest_harmonic_infrared_bands_[cm⁻¹,km/mol]": [[106, 2], [327, 71], [347, 27]], "atoms_Å": "Bi 0.000 0.000 0.000; Cl 1.203 -1.969 0.754; Cl -2.207 -0.580 0.827"}}, {"species": "NEt2", "name": "diethylaminyl radical", "formula": "C4H10N", "smiles": "CC[N]CC", "spin": "doublet", "⟨S²⟩_in_ωB97M-V": 0.754}], "run_times": ["search over shapes, conformers and spins, with the learned potential OrbMol-v2, 3 runs (3 to 18 atoms): 9 to 113 s each on 4 vCPUs (AMD EPYC).", "PBE0-D3(BJ) relaxations and vibrations, in the DFT code (18 atoms): 535 s on 8 vCPUs (AMD EPYC).", "single points in four functionals, with PBE0's charges and bond orders, in the DFT code (18 atoms): 174 s on 8 vCPUs (AMD EPYC).", "PBE0-D3(BJ) relaxations and vibrations, in the DFT code, 2 runs (3 to 15 atoms): 48 to 240 s each on 4 vCPUs (AMD EPYC).", "single points in four functionals, with PBE0's charges and bond orders, in the DFT code, 2 runs (3 to 15 atoms): 51 to 64 s each on 4 vCPUs (AMD EPYC).", "PBE0 single points without and with spin–orbit coupling, in the DFT code (18 atoms): 23 s on 8 vCPUs (AMD EPYC).", "CCSD(T) in a triple-zeta basis, and MP2 in a quadruple-zeta one, in the DFT code (18 atoms): 280 s on 32 vCPUs (AMD EPYC).", "PBE0 single points without and with spin–orbit coupling, in the DFT code, 2 runs (3 to 15 atoms): 20 to 57 s each on 4 vCPUs (AMD EPYC).", "CCSD(T) in a triple-zeta basis, and MP2 in a quadruple-zeta one, in the DFT code (3 atoms): 29 s on 8 vCPUs (AMD EPYC).", "CCSD(T) in a triple-zeta basis, and MP2 in a quadruple-zeta one, in the DFT code (15 atoms): 129 s on 16 vCPUs (AMD EPYC).", "PBE0-D3(BJ) single points of the two unrelaxed fragments, in the DFT code (3 atoms): 11 s on 8 vCPUs (AMD EPYC)."]}